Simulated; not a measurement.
{"formula": "CuMgInTe3", "space_group": "Cm", "property": "point defect", "of": {"defect": "Sn on In's site"}, "method": {"name": "r²SCAN+rVV10 supercell at one k-point, searched from several starting structures in PBEsol, corrected for its size, and set against HSE06's band edges", "program": "VASP 6.6.1, with our DFT code for the band edges and the permittivity, and pydefect 0.10.1 for the correction"}, "notes": ["Charges from +1 to −1 were calculated, in a supercell of 48 atoms whose images lie 10.9 Å apart. There, at one mean-value k-point, away from Γ, VASP relaxed twelve defect structures with PBEsol, and then, with r²SCAN+rVV10, the best at each charge that the defect held. A relaxation stops, often at its first step in the second functional, once it is predicted to gain under 4 meV more in the first or 8 meV in the second, and that gain is counted. One that runs out of steps may have up to 50 meV left. The size correction (after Kumagai and Oba) uses a static permittivity of 10.5 to 11.0 by axis.", "Only the nearest neighbours are listed, so longer bonds may be left out.", "The remaining notes are on the crystal's structure and ground state.", "r²SCAN+rVV10 puts Cu's and Ag's filled d levels too high, so such a compound's gap is typically 0.6 to 1.1 eV too narrow, and can close.", "With spin–orbit coupling a gap in r²SCAN+rVV10 is usually too narrow, so it needn't be nearer the real one than the gap without."], "caution": "Some of these results are doubtful; see the notes after them.", "values": {"host_band_gap_eV": 1.42, "stable_charges": [1, 0, -1], "transition_levels": [{"charges": "+1/0", "above_valence_band_eV": 0.84, "below_conduction_band_eV": 0.58}, {"charges": "0/-1", "above_valence_band_eV": 1.09, "below_conduction_band_eV": 0.33}], "formation_energy_with_fermi_level_at_valence_band_top_eV": {"+1": -0.04, "0": 0.79, "-1": 1.88}, "formation_energy_with_fermi_level_in_mid_gap_eV": 0.67, "growth_for_these_energies": {"favours_the_defect": "most", "chemical_potentials_from_elements_at_0_K_eV": {"Sn": -0.35, "In": -0.89}, "in_equilibrium_with": ["the phases into which the crystal would decompose, in its place", "solid CuInTe₂ from the Materials Project", "solid SnTe from the Materials Project", "solid Cu₅Sn₂Te₇ from the Materials Project"]}, "unpaired_electrons": {"+1": 0, "0": 1, "-1": 0}, "capture_of_a_carrier": {"charge_before": 0, "captures": "hole", "zero_phonon_line_eV": 0.84, "relaxation_energy_eV": 0.2, "mean_phonon_energy_meV": 16, "huang_rhys_factor": 12.1, "classical_barrier_to_nonradiative_capture_eV": 0.51, "emission_peak_if_radiative_eV": 0.64, "emission_width_at_300_K_eV": 0.24}}, "structure": {"cell": {"a": 14.748, "b": 4.443, "c": 6.277, "beta": 115.18}, "sites": [["Cu", "2a", 0, 0, 0], ["Mg", "2a", 0.3384, 0, 0.3245], ["In", "2a", 0.6631, 0, 0.6373], ["Te", "2a", 0.1572, 0, 0.9131], ["Te", "2a", 0.4985, 0, 0.2042], ["Te", "2a", 0.8448, 0, 0.5957]], "relaxed_in": "r²SCAN+rVV10", "starting_structure": "a calculated one, made by putting other elements into a structure from the Materials Project or the Crystallography Open Database and relaxing it with the learned potential PET-OMat"}, "ground_state": {"method": "r²SCAN+rVV10", "program": "our DFT code", "energy_above_hull_meV_per_atom": 27, "magnetic_order": "none"}, "notes_on_the_results": {"notes": ["Aligned by the mean electrostatic potential, HSE06's valence-band top lies 0.45 eV below r²SCAN+rVV10's, and its conduction-band bottom 0.12 eV above r²SCAN+rVV10's, whose gap is 0.86 eV with the supercell's settings. These values leave out spin–orbit coupling, which narrows the ground state's gap by 0.12 eV. Unless it is said below, a deep level stays put while those edges move, so its depth changes by that edge's shift.", "At a charge of +1, it has 4 Te at 2.79 to 2.85 Å, where In had 4 Te at 2.77 to 2.84 Å. At a charge of 0, with one unpaired electron and 78% of the atoms' spin on one Sn and four Te, it has 4 Te at 2.88 to 2.96 Å, where In had 4 Te at 2.77 to 2.84 Å. At a charge of −1, it has 3 Te at 2.82 to 3.01 Å, 1 Cu at 2.95 Å, 1 Mg at 3.25 Å and 1 In at 3.30 Å, where In had 4 Te at 2.77 to 2.84 Å (of which 1 Te is now 4.28 Å away), and lies 1.8 Å off the site.", "These energies put the crystal 27 meV per atom above its competing phases of other formulas, which is within the functional's error, so it is taken as level with them, which narrows the chemical potentials' range or fixes them.", "At a charge of 0 the defect can capture a hole from the valence-band top, which frees 0.84 eV. The atoms then move, by 3.3 amu^½ Å in mass-weighted distance, and give 0.20 eV to phonons, so the emission peaks at 0.64 eV. Of that relaxation, 0.03 eV is the correction for the cell's size, mostly for the ions' polarisation beyond it. The motion and its forces are only those within the cell. By the forces that set off that motion, the phonons' mean energy is 16 meV, and so the Huang–Rhys factor is 12. That makes the band 0.13 eV wide at half its height in the cold, and 0.24 eV at 300 K. The two states' parabolas cross 0.51 eV up, which is the classical barrier to capture without light. Any error in HSE06's gap passes into these energies. Stiff modes rule the phonons' mean energy, so the Huang–Rhys factor is a lower bound. In our tests in GaN, this method's emission peaks were 0.15 to 0.9 eV too low.", "These further numbers aren't settled. At a charge of 0 the search for a trapped electron found one that is bound by 0.67 eV, but only 21% of it lies on its leading atom. The distortion that traps the electron costs 0.23 eV, so that its light would peak at 0.53 eV.", "With the Fermi level less than 0.04 eV above the valence-band top its energy is below zero, so it would form until it had pushed the Fermi level back."], "on_the_method": {"known_error": "Twenty donors' levels were 0.15 eV from measured ones on average, but the seven deeper than 0.1 eV were 0.4 off and the worst 1.4; formation energies were 0.5 eV off for Schottky and Frenkel pairs, nearly all in halides, and a like calculation of neutral oxygen vacancies was 0.8 eV off."}}, "run_times": {"this_property": ["Our DFT code, r²SCAN single point, 2 runs (6 atoms): 12 s (48 k-points) and 22 s (192 k-points) on 4 vCPUs (AMD EPYC).", "Our DFT code, r²SCAN single point with band energies, 2 runs (6 atoms, 135 k-points): 18 s (bands at 22 k-points) and 35 s (bands at 164 k-points) on 4 vCPUs (AMD EPYC).", "Our DFT code, HSE06 single point with band energies (6 atoms, 72 k-points, bands at 3 k-points): 80 s on 16 vCPUs (AMD EPYC).", "Our DFT code, r²SCAN single point with band energies (6 atoms, 135 k-points, bands at 4 k-points): 12 s on 4 vCPUs (Intel Xeon 6975P-C).", "Our DFT code, r²SCAN DFPT Γ-point phonons, permittivity and Born charges with their ground state (6 atoms, 135 k-points, further k-points of its own for the field's response): 4.6 min on 4 vCPUs (Intel Xeon 6975P-C).", "pydefect, finite-size charge corrections, 19 runs: 1 to 5 s each on 4 vCPUs (AMD EPYC), summing to 51 s.", "Its runs, timed or not, include those on the perfect crystal, and any on an element, but not those behind its hull of competing phases."]}}